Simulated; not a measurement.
{"formula": "HfTiAu4", "space_group": "P4/mmm", "property": "orbital make-up of the electronic states", "method": {"name": "r²SCAN, with Löwdin's projections of the states", "program": "our DFT code", "known_error": "In our tests on 61 crystals, our DFT code and VASP agreed within 0.05 eV on a centre and 1 point on a share nine times in ten, but another choice of orbitals often changes a share by 10 to 60% of itself, and typically moves a centre by 0.1 eV, or by 0.3 for an early metal's d and 0.7 for a metal's p."}, "notes": ["Our DFT code projects the states on free atoms' orbitals, made orthogonal by Löwdin's method, and our own script averages over energy, so counts and shares are approximate.", "A shell's centre is the mean energy of the middle 80% of its filled states, over all its element's atoms, and its marks are the means around their 10% and 90% points. Its count includes its share of the bonds, so a formally empty shell has one too.", "Energies are from the Fermi level, and states are counted down to −12 eV, or −17 for Hf 5d and Ti 3d. A shell may have gaps between its marks, so its centre is a mean and needn't be a level. Weight in a distant band can pull a mark far out, and the centre too.", "Densities of states are of both spins, and are converged to about 5%, except beside narrow peaks and in dips. Those at the Fermi level are averaged over about 0.1 eV, so beside a steep edge they take in its tail.", "The rest of the states lies in shells that aren't named, such as most elements' outer s, or in no orbital, as between the atoms. Most metals' empty p shells aren't projected on, so their neighbours' counts and shares take in part of that weight.", "These states are calculated without spin–orbit coupling, which would split Au 5d and Hf 5d.", "The remaining notes are on the crystal's structure and ground state.", "r²SCAN can give a metal moments that are too large, or that the real one lacks, and can choose the wrong order."], "caution": "The crystal's structure or ground state is in some doubt; see the notes after the results.", "values": {"filled_shells": {"Hf 5d": {"electrons_per_atom": 3.2, "centre_eV": -3.58, "lower_mark_eV": -7.2, "upper_mark_eV": -0.6}, "Ti 3d": {"electrons_per_atom": 2.9, "centre_eV": -2.09, "lower_mark_eV": -6.2, "upper_mark_eV": -0.3}, "Au 5d": {"electrons_per_atom": 9.6, "centre_eV": -5.53, "lower_mark_eV": -7.1, "upper_mark_eV": -3.8}}, "states_at_the_fermi_level_per_eV_per_atom": 0.41, "mean_states_per_eV_per_atom_in_ranges_from_the_fermi_level": {"−1.5 to 0 eV": 0.39, "−0.3 to 0 eV": 0.36, "0 to 0.3 eV": 0.49, "0 to 1.5 eV": 0.98}, "shares_at_the_fermi_level_percent": {"Ti 3d": 42, "Hf 5d": 36, "Au 5d": 10, "the rest": 13}, "states_at_the_fermi_level_per_eV_per_atom_of_its_element": {"Hf 5d": 0.88, "Ti 3d": 1.05, "Au 5d": 0.06}}, "structure": {"cell": {"a": 3.506, "c": 8.623}, "sites": [["Hf", "1a", 0, 0, 0], ["Ti", "1d", 0.5, 0.5, 0.5], ["Au", "2g", 0, 0, 0.3377], ["Au", "2h", 0.5, 0.5, 0.1698]], "relaxed_in": "r²SCAN", "starting_structure": "a calculated one from the Alexandria database"}, "ground_state": {"method": "r²SCAN", "program": "our DFT code", "energy_above_hull_meV_per_atom": 4, "magnetic_order": "ferromagnetic", "kind_of_order_is_decided_in_this_method": false}, "notes_on_the_results": {"notes": ["Within 1.5 eV of the Fermi level the density of states, per eV and atom and averaged over about 0.1 eV, is highest (1.60) at +1.10 eV. Within 1.5 eV of the Fermi level it is lowest (0.31) at −0.35 eV.", "The remaining notes are on the crystal's structure and ground state.", "The magnetic order is undecided, since the lowest states are too close to rank with confidence."]}, "run_times": {"this_property": ["Our DFT code, r²SCAN single point with density of states (6 atoms, 400 k-points, 2,888-point k-mesh for the density of states, spin-polarised): 34 s on 16 vCPUs (AMD EPYC)."]}}